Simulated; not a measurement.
{"formula": "V3O7", "space_group": "C2/c", "property": "lattice thermal conductivity", "of": {"temperature_K": 600}, "method": {"name": "the phonons' Boltzmann equation with three-phonon, four-phonon and isotope scattering but none by spins, and wave-like tunnelling between branches, on forces from r²SCAN+U", "program": "The DFT code, phono3py 4.13 and FourPhonon 1.3, with our own scripts for the force constants", "known_error": "In our test of r²SCAN near 300 K on 7 crystals with such strongly damped phonons, it was typically a factor of 1.4 from the measured value, and mostly too low. None of those was a metal or a magnet, or held hydrogen."}, "notes": ["The conductivity is a mean over directions, for the perfect lattice as it is at 0 K, whether or not that survives to this temperature.", "The force constants were fitted to the forces in 70 randomly displaced supercells, with Born charges found by perturbation theory with PBEsol+U, on the crystal as relaxed in that, with a U of 2.4 eV on V.", "The forces are those of the ferromagnetic state that was calculated, at 0 K. Heat that the spins carry is left out, and so is their scattering of phonons. That scattering would lower the lattice's part, above all where the spins are disordered. In our test at 300 K, MnF₂, MnO and MnTe, and NiO and Fe₂O₃ with a U, came out at 0.7 to 1.4 times their measured conductivities, but Cr₂O₃ at 3.4 times.", "The strongest bonds set the cubic forces' share, which says little of a loosely held atom.", "The carriers' medians are weighted by the heat that each mode carries, and that of the free path needn't be the product of the other two. These medians follow whichever modes still carry the heat, so more scattering can raise them.", "Branches are counted from the lowest at each wavevector.", "The phonons' mesh has 90 wavevectors, and a listed mode's share of the heat is that of all its equivalent wavevectors together. The modes nearest Γ also stand for the longer waves that the mesh misses, so their shares, and those of the lowest frequencies, depend on the mesh. The four-phonon rates are sampled at random, so the lifetime and share of a mode that is scattered mostly that way can be far off.", "Tunnelling between branches is in the conductivity, and is left out of the shares of the heat and of the medians.", "An element's sites are numbered in the order in which the structure lists them.", "The heat capacity and the diffusivity too are the vibrations' alone.", "Wavevectors q are in the reciprocal axes of the conventional cell.", "The remaining notes are on the crystal's structure and ground state.", "r²SCAN+U can choose the wrong magnetic order, or give one to a crystal that really has none.", "A U can give moments to a compound with one d electron that really has none, as it does the metal SrVO₃, and VO₂, whose ions really pair."], "caution": "Some of these results are doubtful; see the notes after them.", "values": {"conductivity_W_per_m_K": 2.5, "conductivity_by_axis_W_per_m_K": null, "principal_conductivities_W_per_m_K": null, "isotopically_pure_conductivity_W_per_m_K": 2.5, "conductivity_in_100_nm_grains_W_per_m_K": 2.2, "frequency_below_which_heat_is_carried_in_100_nm_grains_cm-1": {"50%": 82, "90%": 549}, "percent_of_heat_by_the_lowest_three_branches_in_100_nm_grains": 36, "lattice_thermal_diffusivity_mm2_per_s": 0.81, "isochoric_heat_capacity_MJ_per_m3_K": 3.04, "heat_carriers": {"median_free_path_nm": 6.3, "median_speed_km_per_s": 2.8, "median_lifetime_ps": 2.5, "percent_of_heat_capacity_that_carries_half_the_heat": 0.7}, "frequency_below_which_heat_is_carried_cm-1": {"50%": 63, "90%": 403}, "percent_of_heat_by_frequency_cm-1": {"0 to 100": 65, "100 to 200": 10, "200 to 300": 9, "300 to 400": 6, "400 to 500": 1, "500 to 600": 2, "600 to 700": 3, "over 700": 4}, "percent_of_heat_by_branch": {"1": 15, "2": 27, "3": 5, "4": 6, "5": 4, "6": 2, "7 to 180": 41}, "modes_that_carry_the_most_heat": [{"branch": 2, "at": "q = (0, 0, 1/3)", "equivalent_wavevectors": 2, "frequency_cm-1": 24, "speed_km_per_s": 3.8, "lifetime_ps": 55, "percent_of_heat": 7.6}, {"branch": 2, "at": "q = (1/3, 0, 0)", "equivalent_wavevectors": 2, "frequency_cm-1": 17, "speed_km_per_s": 3.4, "lifetime_ps": 87, "percent_of_heat": 7.0}, {"branch": 2, "at": "q = (1/3, 0, −1/3)", "equivalent_wavevectors": 2, "frequency_cm-1": 30, "speed_km_per_s": 3.9, "lifetime_ps": 29, "percent_of_heat": 4.0}, {"branch": 3, "at": "q = (1/3, 0, 0)", "equivalent_wavevectors": 2, "frequency_cm-1": 28, "speed_km_per_s": 5.5, "lifetime_ps": 12, "percent_of_heat": 2.5}, {"branch": 1, "at": "q = (1/3, 0, 1/3)", "equivalent_wavevectors": 2, "frequency_cm-1": 28, "speed_km_per_s": 3.3, "lifetime_ps": 26, "percent_of_heat": 2.4}, {"branch": 1, "at": "q = (1/3, 0, 0)", "equivalent_wavevectors": 2, "frequency_cm-1": 14, "speed_km_per_s": 2.9, "lifetime_ps": 43, "percent_of_heat": 2.4}, {"branch": 1, "at": "q = (0, 0, 1/3)", "equivalent_wavevectors": 2, "frequency_cm-1": 17, "speed_km_per_s": 3.0, "lifetime_ps": 28, "percent_of_heat": 2.3}, {"branch": 2, "at": "q = (2/3, 0, 0)", "equivalent_wavevectors": 2, "frequency_cm-1": 34, "speed_km_per_s": 3.2, "lifetime_ps": 20, "percent_of_heat": 1.8}], "heat_capacity_weighted_anharmonic_linewidth_percent_of_frequency": 6.0, "cubic_forces_at_classical_thermal_displacements_percent_of_harmonic": 21, "four_phonon_percent_of_heat_carrying_phonons_scattering": 23, "tunnelling_percent_of_conductivity": 45}, "structure": {"cell": {"a": 22.075, "b": 3.654, "c": 18.294, "beta": 95.71}, "sites": [["V", "4e", 0, 0.1915, 0.25], ["V", "8f", 0.0315, 0.2514, 0.4445], ["V", "8f", 0.1614, 0.2544, 0.2542], ["V", "8f", 0.1702, 0.2454, 0.6241], ["V", "8f", 0.195, 0.186, 0.4404], ["O", "4e", 0, 0.7455, 0.25], ["O", "8f", 0.0026, 0.2481, 0.1405], ["O", "8f", 0.0238, 0.2501, 0.9744], ["O", "8f", 0.0891, 0.251, 0.2668], ["O", "8f", 0.1019, 0.2442, 0.5906], ["O", "8f", 0.1058, 0.2461, 0.4362], ["O", "8f", 0.1722, 0.2467, 0.7311], ["O", "8f", 0.183, 0.2536, 0.1529], ["O", "8f", 0.1929, 0.2603, 0.9396], ["O", "8f", 0.204, 0.2517, 0.3349], ["O", "8f", 0.2137, 0.2528, 0.5483]], "relaxed_in": "r²SCAN+U (U = 1 eV on V)", "starting_structure": "a calculated one from the Materials Project"}, "ground_state": {"method": "r²SCAN+U", "program": "dft", "energy_above_hull_meV_per_atom": 1, "magnetic_order": "ferromagnetic", "kind_of_order_is_decided_in_this_method": false}, "notes_on_the_results": {"notes": ["The direction of the lowest principal value lies 31° from the normal to b and c.", "The values by direction aren't settled, since the mesh of phonons is too coarse for them.", "The conductivity would be 21% higher without four-phonon scattering, and unchanged in the relaxation-time approximation.", "Our own correction for the longest sound waves, which phono3py's mesh samples poorly, has taken 2% off the conductivity.", "The grains' walls are taken to scatter every phonon. The conductivity in grains includes 1.1 W/(m K) of tunnelling, which was calculated again with the walls' scattering added to the modes' widths.", "Tunnelling isn't calculated again for the mean values without four-phonon scattering and with one isotope of each element, but is held at 1.1 W/(m K).", "By the fitted force constants, the lowest optical mode at Γ is 52 cm⁻¹, moving the atoms mostly along a, with 56% of its kinetic energy on V (20% on V2 and 18% on V4) and 44% on O; and the lowest mode of the waves that double the cell, at q = (0, 0, 1/2), is 27 cm⁻¹, moving the atoms mostly along a, with 57% of its kinetic energy on V (13% on V2 and 13% on V5) and 43% on O. Under 40 cm⁻¹ the fit can be off by tens of cm⁻¹, and can hide a weak instability. A mode can be low because its atoms are heavy, so these shares needn't show which atom is held most loosely.", "At 600 K its phonons are strongly damped. Heat then also shifts their frequencies, which is left out, and can change the value by a third or more.", "A separate calculation of its harmonic spectrum, by frozen waves, found no imaginary mode at its own wavevectors.", "The remaining notes are on the crystal's structure and ground state.", "The magnetic order is undecided, since the lowest states are too close to rank with confidence.", "The gap depends on the order: in r²SCAN+U and on the same k-points, another state, with opposed spins and no net moment, has a gap that is 0.07 eV wider."]}, "run_times": {"this_property": ["Drawing of randomly displaced supercells: 10 s on 4 vCPUs (AMD EPYC).", "r²SCAN+U single point, 55 runs (spin-polarised): from 1.8 min (180 atoms, 4 k-points) to 19 min (180 atoms, 12 k-points) on 16 vCPUs, summing to 4.1 h.", "r²SCAN+U single point, 17 runs (spin-polarised): from 6 s (180 atoms, 4 k-points) to 19 s (300 atoms, 2×2×2 k-mesh) on one H100 GPU, summing to 2.7 min.", "r²SCAN+U single point, 2 runs (300 atoms, 5 k-points, spin-polarised): 8.5 to 10 min each on 32 vCPUs.", "PBEsol+U single point, 3 runs (60 atoms, spin-polarised): from 49 s (20 k-points) to 3.4 min (80 k-points) on 4 vCPUs (Intel Xeon 6975P-C), summing to 5.2 min.", "PBEsol+U single point (60 atoms, 80 k-points, spin-polarised): 68 s on 16 vCPUs (Intel Xeon).", "PBEsol+U search for the lowest filling of the orbitals (60 atoms, 5 k-points, spin-polarised, light settings): 1.8 min on 4 vCPUs (Intel Xeon).", "PBEsol+U relaxation (60 atoms, 40 k-points, spin-polarised, 7 steps): 94 s on 16 vCPUs (AMD EPYC).", "PBEsol+U single point with band energies, 2 runs (60 atoms, 80 k-points, spin-polarised): 75 s (bands at 31 k-points) and 84 s (bands at 73 k-points) on 16 vCPUs (AMD EPYC).", "PBEsol+U DFPT permittivity and Born charges with their ground state (60 atoms, 80 k-points, spin-polarised): 3.8 h on 32 vCPUs (Intel Xeon).", "phono3py and FourPhonon, phonon Boltzmann transport with three-phonon scattering and randomly sampled four-phonon processes, after a fit of force constants to given forces (60 atoms, 90 three-phonon q-points): 33 min on 32 vCPUs (AMD EPYC).", "Together these used 217 vCPU-hours and 2.7 min of an H100."]}}